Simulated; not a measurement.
{"formula": "Zn2SeS", "space_group": "P3m1", "property": "Seebeck coefficient against doping and temperature", "of": {"carriers": "electrons"}, "method": {"name": "Boltzmann equation at a constant relaxation time, on HSE06's bands with spin–orbit coupling, as our own script fitted them to its levels and r²SCAN's", "program": "The DFT code and BoltzTraP2 26.3.1"}, "notes": ["BoltzTraP2 interpolated the bands from 113 k-points that symmetry leaves distinct, and misses further points near the edges by about 1 meV.", "Each mass is that of one parabolic band with as many electrons and the same conductivity or Seebeck coefficient.", "The values without an axis are for grains of all orientations side by side.", "While one sign of carrier conducts, the coefficient depends on how the relaxation time changes with energy, and not on its length. The second set of values has scattering in proportion to the density of states, which in doped crystals missed measurements by more, nearly always falling short, and sometimes had the wrong sign.", "The highest power factor is sought among the dopings of 10¹⁷ to 10²¹ per cm³ that give the coefficient the carriers' own sign, and leave the Fermi level within 0.5 eV of the gap.", "Doping only moves the Fermi level in the static crystal's bands, which is crude at 10²¹ per cm³. Phonon drag and polarons are left out, and whether the crystal can be so doped or so heated isn't calculated.", "The remaining notes are on the crystal's structure and ground state.", "The gap in r²SCAN is typically 20 to 30% too narrow, by our tests."], "caution": "Some of these results are doubtful; see the notes after them.", "structure": {"cell": {"a": 3.903, "c": 6.411}, "sites": [["Zn", "1a", 0, 0, 0], ["Zn", "1b", "1/3", "2/3", 0.4775], ["Se", "1a", 0, 0, 0.6166], ["S", "1b", "1/3", "2/3", 0.1136]], "relaxed_in": "r²SCAN", "starting_structure": "a calculated one from the Open Quantum Materials Database"}, "values": {"net_doping_per_cm3": [1e+18, 1e+19, 1e+20, 1e+21], "seebeck_coefficient_microvolt_per_K": {"300 K": [-274, -107, -28, null], "600 K": [-364, -178, -55, null], "900 K": [-419, -228, -81, null]}, "seebeck_coefficient_with_scattering_by_density_of_states_microvolt_per_K": {"300 K": [-225, -72, -11, null], "600 K": [-311, -131, -23, null], "900 K": [-363, -174, -38, null]}, "seebeck_coefficient_by_axis_microvolt_per_K": {"a": {"300 K": [-274, -107, -28, null], "600 K": [-364, -179, -56, null], "900 K": [-419, -228, -82, null]}, "c": {"300 K": [-274, -107, -27, null], "600 K": [-363, -178, -54, null], "900 K": [-418, -227, -79, null]}}, "conductivity_over_relaxation_time_1e18_per_ohm_m_s": {"300 K": [0.15, 1.5, 12, null], "600 K": [0.14, 1.4, 12, null], "900 K": [0.14, 1.3, 11, null]}, "conductivity_over_relaxation_time_by_axis_1e18_per_ohm_m_s": {"a": {"300 K": [0.15, 1.4, 11, null], "600 K": [0.14, 1.3, 11, null], "900 K": [0.13, 1.3, 11, null]}, "c": {"300 K": [0.17, 1.6, 13, null], "600 K": [0.16, 1.5, 12, null], "900 K": [0.15, 1.4, 12, null]}}, "fermi_level_above_the_conduction_band_bottom_eV": {"300 K": [-0.01, 0.08, 0.38, null], "600 K": [-0.09, 0.06, 0.37, null], "900 K": [-0.18, 0.02, 0.36, null]}, "conductivity_mass_in_electron_masses": {"300 K": [0.18, 0.19, 0.24, null], "600 K": [0.2, 0.2, 0.24, null], "900 K": [0.21, 0.21, 0.25, null]}, "seebeck_mass_in_electron_masses": {"300 K": [0.18, 0.18, 0.2, null], "600 K": [0.18, 0.18, 0.2, null], "900 K": [0.19, 0.19, 0.2, null]}, "highest_power_factor_over_relaxation_time_1e10_W_per_m_K2_s": {"300 K": 1.7, "600 K": 4.7, "900 K": 8.4}, "doping_at_that_power_factor_per_cm3": {"300 K": 6e+18, "600 K": 2e+19, "900 K": 4e+19}, "seebeck_coefficient_at_that_power_factor_microvolt_per_K": {"300 K": -135, "600 K": -136, "900 K": -137}, "gap_of_these_bands_eV": 2.54}, "ground_state": {"method": "r²SCAN", "program": "dft", "energy_above_hull_meV_per_atom": 16, "magnetic_order": "none"}, "notes_on_the_results": {"notes": ["The bands are r²SCAN's, corrected by a fit to HSE06's own levels at 60 k-points. Near the edges the fit misses a point that is left out of it by about 1 meV, on average.", "The bands have a gap of 2.54 eV, against a gap of 1.98 eV in r²SCAN with spin–orbit coupling.", "Within 0.3 eV of their bottom, the conduction bands have minima at Γ (one valley).", "A null Seebeck coefficient at one doping is where the Fermi level would lie over 0.5 eV beyond the gap, which wasn't calculated.", "The remaining notes are on the crystal's structure and ground state.", "Another structure of this formula, one from the Materials Project in space group P-4m2, lies 6 meV per atom below the crystal."], "on_the_method": {"known_error": "In our only tests with gaps over 1 eV in r²SCAN, on three oxides and TiCoSb, whose gaps reach 2.2 eV, it fell short of all 14 measured coefficients, typically by a third."}}, "run_times": {"this_property": ["r²SCAN+SOC single point with band energies, 5 runs (4 atoms, 144 k-points): from 12 s (bands at 3 k-points) to 19 s (bands at 55 k-points) on 4 vCPUs (AMD EPYC), summing to 79 s.", "Gaussian-process model of a hybrid's correction to the bands, 3 runs: 1 to 2 s each on 4 vCPUs (Intel Xeon), summing to 4 s.", "HSE06+SOC single point with band energies, 2 runs (4 atoms, 75 k-points, light settings): 50 s (bands at 20 k-points) and 54 s (bands at 28 k-points) on 16 vCPUs (AMD EPYC).", "BoltzTraP2, band interpolation and Boltzmann transport (4 atoms, 10 bands, 113 irreducible k-points): 14 s on 4 vCPUs (Intel Xeon).", "BoltzTraP2, band interpolation and search for valleys (4 atoms, 10 bands, 113 irreducible k-points): 16 s on 4 vCPUs (Intel Xeon).", "Together these used 35 vCPU-minutes."]}}